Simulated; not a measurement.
{"material": "amorphous C₆₆H₃₄ at 2.279 g/cm³", "family": "covalent amorphous films", "design": {"base": "C", "second": "H", "second_percent": 34, "third": null, "third_percent": 0, "fourth": null, "fourth_percent": 0, "packing": 85}, "nominal_atomic_percent": {"C": 66.0, "H": 34.0}, "method": "One cell of this glass, which learned potentials quenched from the melt and DFT then relaxed. One cell's values scatter about the glass's. Springs hindered gas molecules from forming while it was hot, and where there is Si they also hinder any O from bonding to C or H. The density is an input. So fast a quench leaves far more dangling bonds than a real film has, and the composition may really crystallise or unmix. VASP then calculated the cells in r²SCAN+rVV10 at one k-point, without spin. A cell counts as relaxed if no force is over 0.15 eV/Å. A learned potential proposes how the ions follow a strain or a field, and directions in which it slides are pinned. That can leave one cell's modulus a fifth too high. The moduli are Voigt's averages, an upper bound. Neighbours are counted within 0.4 Å of the sum of their covalent radii but not across four-membered rings, and their means are over the atoms other than hydrogen. The mean bond length averages each kind of bond's median, and leaves out bonds to hydrogen. The formation energy is from the elements' crystals and molecules, whose runs had their own cutoff and k-meshes, with no correction. The electrons' responses are plain r²SCAN's. The spectrum is of independent electrons on a finer mesh, with the empty bands raised by HSE06's shift. The index is at 633 nm, from ε∞ in a finite field, with that spectrum's dispersion. A defect's absorption can pull a cell's index below √ε∞.", "check_against_measurements": {"summary": "Against measurements on deposited films, at their measured densities, this method's mean error, and its root-mean-square error in a change, were: Young's modulus 15% high and 31% (9 cases, and 4 with no value); index 31% high and 76% (10 cases, and 7 with no value); dielectric constant κ 4% low and 23% (13 cases, and 1 with no value). Over amorphous materials of all sorts, they were 1% high and 2% for 50 bond lengths, and 1% high and 13% for 53 coordination numbers. The index did no better than predicting no change. No formation energy or thermal conductivity was compared.", "properties": {"Young's modulus": {"bar": "missed, with an error in a change of 31%, against a bar of 22% and 143% for predicting no change", "least_change_taken_as_resolved": "37%"}, "dielectric constant κ": {"bar": "missed, with an error in a change of 23%, against a bar of 15% and 40% for predicting no change", "least_change_taken_as_resolved": "27%"}, "mean bond length": {"bar": "missed, with an error in a change of 2.7% among films, against a bar of 2% and 22% for predicting no change", "least_change_taken_as_resolved": "4%"}, "mean coordination number": {"bar": "missed, with an error in a change of 13% (15% among films), against a bar of 10% and 69% for predicting no change", "least_change_taken_as_resolved": "17%"}}, "failed": {"refractive index": "an error in a change of 76%, against a bar of 3.5% and 18% for predicting no change"}}, "atoms_in_the_cell": {"C": 86, "H": 44}, "density_g_per_cm3": 2.279, "youngs_modulus_gpa": 294.104, "mean_coordination": 3.442, "mean_bond_length_angstrom": 1.487, "formation_energy_ev_per_atom": 0.221, "pressure_gpa": 12.636, "bulk_modulus_gpa": 199.61, "shear_modulus_gpa": 117.225, "hse06_gap_between_levels_at_gamma_ev": 0.57, "failures": ["It gave no response to a field. The electrons didn't reach self-consistency."], "structure_from_the_learned_potential": {"cubic_cell_side_angstrom": 9.225, "positions_angstrom": {"C": [[7.595, 6.374, 3.298], [5.202, 4.804, 3.348], [0.429, 2.802, 6.222], [0.55, 7.711, 0.914], [8.433, 4.125, 3.254], [4.25, 6.887, 0.05], [7.544, 6.1, 6.452], [0.755, 6.071, 3.622], [3.88, 0.138, 5.3], [2.614, 0.899, 5.03], [4.695, 7.563, 6.766], [1.188, 3.439, 0.045], [8.445, 6.598, 7.551], [8.928, 6.915, 3.701], [2.525, 1.395, 2.41], [3.839, 4.447, 6.453], [9.055, 8.266, 4.297], [5.983, 4.503, 8.934], [7.309, 2.622, 5.727], [1.199, 8.149, 7.76], [3.864, 1.476, 2.64], [3.202, 4.509, 8.77], [4.723, 0.364, 2.546], [7.21, 7.498, 5.864], [7.763, 7.563, 8.459], [1.453, 2.383, 2.8], [0.257, 7.422, 6.778], [0.757, 9.064, 1.536], [6.183, 4.509, 4.462], [6.206, 3.086, 4.972], [2.207, 8.811, 6.909], [3.697, 8.702, 6.681], [2.062, 0.144, 1.821], [6.099, 0.578, 2.691], [2.111, 6.556, 3.975], [8.546, 0.555, 6.224], [2.986, 7.504, 0.391], [2.911, 4.417, 3.151], [8.792, 0.511, 2.108], [7.565, 5.009, 4.148], [9.055, 3.291, 0.005], [8.401, 3.467, 5.913], [0.585, 4.67, 3.26], [5.825, 5.172, 0.967], [6.164, 8.257, 6.715], [7.049, 4.127, 8.296], [1.65, 3.829, 3.083], [1.55, 3.584, 6.418], [4.087, 3.855, 3.341], [8.018, 1.469, 1.524], [3.069, 5.874, 3.061], [8.248, 4.992, 5.546], [6.91, 8.738, 3.096], [8.299, 7.464, 0.603], [6.701, 1.767, 2.142], [5.158, 7.136, 2.381], [4.538, 6.493, 7.868], [4.28, 8.344, 2.224], [2.942, 3.258, 6.754], [4.646, 2.545, 3.241], [1.739, 0.626, 6.174], [6.534, 7.434, 3.014], [5.27, 2.169, 4.591], [5.163, 6.462, 1.039], [6.145, 0.461, 6.074], [4.521, 6.154, 3.357], [0.469, 1.318, 6.251], [1.115, 5.822, 8.847], [8.38, 1.969, 0.155], [6.72, 8.307, 8.099], [1.573, 7.284, 8.996], [5.112, 0.946, 5.303], [1.802, 4.672, 9.153], [8.578, 8.287, 5.83], [5.863, 2.871, 2.247], [3.071, 8.355, 1.493], [5.8, 4.315, 2.056], [2.134, 2.367, 9.008], [8.409, 4.374, 8.673], [9.069, 5.559, 8.375], [6.021, 9.148, 9.055], [8.261, 0.019, 3.46], [7.318, 1.227, 6.101], [3.52, 5.423, 7.551], [3.226, 3.062, 8.259], [4.44, 2.232, 8.474]], "H": [[4.086, 0.196, 7.396], [2.366, 6.312, 5.012], [0.041, 5.319, 5.45], [0.877, 6.762, 6.177], [5.096, 4.18, 8.455], [2.733, 1.938, 4.772], [0.896, 1.937, 3.629], [5.843, 5.126, 5.293], [2.599, 1.972, 0.673], [8.099, 0.93, 4.036], [2.6, 5.94, 7.276], [1.365, 4.641, 6.339], [5.2, 2.294, 7.702], [0.863, 8.574, 4.312], [1.719, 1.52, 8.472], [0.597, 8.963, 8.172], [5.519, 6.046, 7.916], [6.872, 3.517, 7.432], [2.203, 7.629, 3.867], [2.121, 0.456, 4.176], [3.324, 2.376, 6.277], [4.866, 4.113, 6.527], [8.055, 4.097, 2.232], [8.085, 6.439, 0.886], [4.09, 1.214, 8.521], [3.844, 4.644, 0.405], [0.788, 6.99, 1.697], [4.616, 6.983, 5.847], [7.729, 5.938, 2.312], [7.733, 8.082, 1.264], [6.147, 0.966, 8.827], [0.729, 2.373, 2.003], [3.973, 8.557, 4.569], [7.478, 2.001, 8.781], [4.882, 2.422, 0.225], [9.017, 1.204, 8.938], [8.434, 3.099, 3.605], [4.958, 8.946, 9.063], [6.761, 7.449, 4.895], [4.606, 6.586, 4.349], [2.815, 6.145, 2.038], [3.681, 4.84, 5.458], [6.367, 8.982, 0.827], [6.633, 5.686, 6.842]]}}, "structure_relaxed_by_dft": {"cubic_cell_side_angstrom": 9.225, "positions_angstrom": {"C": [[7.597, 6.377, 3.304], [5.209, 4.807, 3.367], [0.442, 2.804, 6.202], [0.554, 7.717, 0.904], [8.431, 4.127, 3.251], [4.241, 6.886, 0.055], [7.556, 6.091, 6.458], [0.758, 6.077, 3.651], [3.9, 0.118, 5.276], [2.627, 0.876, 4.989], [4.713, 7.561, 6.764], [1.171, 3.437, 0.039], [8.448, 6.603, 7.549], [8.933, 6.922, 3.705], [2.524, 1.415, 2.412], [3.87, 4.448, 6.453], [9.054, 8.276, 4.296], [5.957, 4.497, 8.95], [7.303, 2.624, 5.744], [1.203, 8.157, 7.744], [3.859, 1.498, 2.62], [3.188, 4.514, 8.76], [4.721, 0.376, 2.53], [7.215, 7.49, 5.865], [7.763, 7.572, 8.457], [1.448, 2.392, 2.803], [0.268, 7.419, 6.777], [0.76, 9.078, 1.533], [6.183, 4.521, 4.485], [6.2, 3.097, 4.994], [2.215, 8.82, 6.887], [3.717, 8.702, 6.665], [2.06, 0.156, 1.822], [6.09, 0.584, 2.677], [2.114, 6.545, 4.043], [8.565, 0.553, 6.226], [2.981, 7.504, 0.399], [2.913, 4.425, 3.169], [8.783, 0.521, 2.097], [7.566, 5.008, 4.158], [9.035, 3.292, 0.012], [8.408, 3.471, 5.92], [0.587, 4.678, 3.264], [5.81, 5.18, 0.981], [6.174, 8.255, 6.708], [7.025, 4.122, 8.309], [1.648, 3.839, 3.086], [1.571, 3.579, 6.378], [4.09, 3.864, 3.353], [8.002, 1.465, 1.507], [3.065, 5.886, 3.104], [8.256, 4.995, 5.55], [6.904, 8.732, 3.086], [8.298, 7.473, 0.6], [6.697, 1.774, 2.14], [5.145, 7.131, 2.403], [4.542, 6.497, 7.873], [4.267, 8.346, 2.256], [2.968, 3.258, 6.728], [4.649, 2.556, 3.241], [1.761, 0.63, 6.145], [6.534, 7.436, 3.0], [5.262, 2.18, 4.595], [5.162, 6.464, 1.051], [6.16, 0.455, 6.072], [4.525, 6.156, 3.387], [0.481, 1.318, 6.24], [1.1, 5.832, 8.862], [8.37, 1.965, 0.135], [6.719, 8.313, 8.096], [1.568, 7.3, 8.993], [5.128, 0.944, 5.279], [1.786, 4.672, 9.139], [8.59, 8.288, 5.824], [5.877, 2.886, 2.268], [3.062, 8.349, 1.516], [5.829, 4.328, 2.077], [2.111, 2.359, 8.98], [8.386, 4.377, 8.681], [9.054, 5.565, 8.388], [6.013, 9.15, 9.052], [8.254, 0.022, 3.456], [7.326, 1.225, 6.103], [3.521, 5.432, 7.542], [3.212, 3.058, 8.246], [4.426, 2.22, 8.479]], "H": [[4.104, 0.197, 7.381], [2.369, 6.266, 5.075], [0.05, 5.323, 5.439], [0.88, 6.748, 6.174], [5.063, 4.166, 8.497], [2.76, 1.917, 4.728], [0.89, 1.949, 3.641], [5.849, 5.141, 5.315], [2.567, 1.933, 0.636], [8.1, 0.939, 4.028], [2.601, 5.947, 7.254], [1.39, 4.644, 6.301], [5.198, 2.288, 7.713], [0.862, 8.588, 4.292], [1.683, 1.529, 8.422], [0.596, 8.981, 8.143], [5.518, 6.036, 7.919], [6.843, 3.495, 7.455], [2.208, 7.626, 3.978], [2.131, 0.418, 4.139], [3.358, 2.375, 6.249], [4.899, 4.118, 6.568], [8.049, 4.113, 2.226], [8.082, 6.45, 0.887], [4.069, 1.202, 8.517], [3.809, 4.644, 0.415], [0.788, 7.011, 1.702], [4.638, 6.961, 5.856], [7.72, 5.948, 2.315], [7.733, 8.096, 1.26], [6.137, 0.972, 8.829], [0.727, 2.377, 2.0], [4.006, 8.528, 4.555], [7.481, 1.978, 8.735], [4.862, 2.411, 0.235], [9.04, 1.215, 8.932], [8.433, 3.089, 3.58], [4.949, 8.94, 9.056], [6.768, 7.429, 4.897], [4.623, 6.581, 4.382], [2.791, 6.176, 2.089], [3.745, 4.836, 5.45], [6.369, 8.966, 0.818], [6.65, 5.667, 6.861]]}}, "run_times": ["melt and quenches on learned NEPs in LAMMPS, and an anneal on PET-MAD-S 1.6, 6 runs (129 to 130 atoms): 5,615 to 5,937 s each on 4 vCPUs (Intel Xeon).", "r²SCAN+rVV10 relaxation in VASP, 6 runs (129 to 130 atoms): 371 to 886 s each on 16 vCPUs (AMD EPYC, Intel Xeon).", "a step, with no result, 4 runs: 55 to 5,319 s each on 16 vCPUs (AMD EPYC, Intel Xeon).", "r²SCAN+rVV10 elastic constants in VASP, 6 runs (129 to 130 atoms): 649 to 968 s each on 16 vCPUs (AMD EPYC).", "HSE06 levels in VASP, 4 runs (129 to 130 atoms): 73 to 115 s each on 16 vCPUs (AMD EPYC, Intel Xeon).", "r²SCAN optical spectrum in VASP, 4 runs (129 to 130 atoms): 179 to 410 s each on 16 vCPUs (AMD EPYC, Intel Xeon)."]}